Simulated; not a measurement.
{"formula": "CrNiRhPt", "space_group": "Pmmm", "property": "optical response and colour of a metal", "method": {"name": "r²SCAN", "program": "dft", "known_error": "In our tests on 21 metals, its reflectance near 633 nm missed the measured one by 4 percentage points in the median, but by 19 to 28 in copper, TiN and AuAl₂, and in an earlier test by 38 in VN."}, "notes": ["The spectrum is that of independent particles, without local fields or spin–orbit coupling. The free electrons' damping isn't calculated, but taken as 0.1 eV. The transitions between bands are smeared by 0.1 eV, and their lifetimes, which would smooth peaks and dips, are left out.", "A reflectance is a flat surface's at normal incidence, and the colour is that of its mirror reflection in daylight. They and ε are means over polarisations. The film is free-standing and has that mean ε, and the sunlight is AM1.5G. The sphere is far smaller than the wavelength, and a value for a range is a mean over photon energy.", "These are the figures of the magnetic order that is given, and can change much with that order. The plasma energy and colour can be far off if the moments are false.", "The lowest plasmon is taken as the first energy at which ε₁ rises through zero with an ε₂ under 2, or under 5 if that zero is sharp. The strongest peak of energy loss can lie far higher. Over 8 eV ε₁ often grazes zero, so the plasmon can be many eV wide, and another zero could have counted. Its energy hasn't been tested against measurement.", "The remaining notes are on the crystal's structure and ground state.", "r²SCAN puts the magnetic metals Cr, Fe and Co too low in energy beside many of their compounds, so one that has been made can seem unstable, most of all where that element is among its competing phases.", "r²SCAN can give a metal moments that are too large, or that the real one lacks, and can choose the wrong order."], "values": {"unscreened_plasma_energy_of_free_electrons_eV": 5.75, "least_unscreened_plasma_energy_over_polarisations_eV": 5.35, "polarisation_of_plasmon_and_onset": "along b", "lowest_plasmon_eV": 22.48, "interband_onset_eV": null, "reflectance_percent": {"450 nm": 70, "550 nm": 67, "633 nm": 66, "650 nm": 65}, "permittivity_at_633_nm": {"ε1": -3.8, "ε2": 41}, "interband_ε2": {"0.5 eV": 61, "0.75 eV": 39, "1 eV": 35, "1.25 eV": 34, "1.5 eV": 34, "2 eV": 40, "3 eV": 17, "5 eV": 5.9}, "plasmonic_quality_−ε1/ε2_at_633_nm": 0.09, "colour_CIELAB": {"L*": 85, "a*": 0, "b*": -2, "C*": 2}, "sunlight_absorbed_by_an_opaque_piece_percent": 32, "daylight_through_a_10_nm_film_percent": 10, "width_of_hyperbolic_range_eV": 0.0, "absorption_of_a_small_sphere_in_water_um2_per_um3": {"400 to 700 nm": 8.7, "700 to 1350 nm": 3.9}, "mean_interband_ε2_from_800_to_2500_nm": 38}, "structure": {"cell": {"a": 3.627, "b": 3.794, "c": 3.855}, "sites": [["Cr", "1a", 0, 0, 0], ["Ni", "1g", 0, 0.5, 0.5], ["Rh", "1f", 0.5, 0.5, 0], ["Pt", "1d", 0.5, 0, 0.5]], "relaxed_in": "r²SCAN", "starting_structure": "a calculated one from the Alexandria database"}, "ground_state": {"method": "r²SCAN", "program": "dft", "energy_above_hull_meV_per_atom": 41, "magnetic_order": "ferrimagnetic"}, "notes_on_the_results": {"notes": ["The free electrons' plasma energy is 5.75 eV (5.3 along a, 6.0 along b and 5.9 along c). The plasmon is given for light polarised along b, where the crystal conducts best. That polarisation's ε₁ first rises through zero at 1.55 eV, but with an ε₂ of 35 that is too damped to count as a plasmon. The lowest zero that is sharp, or has little loss, is the plasmon at 22.48 eV.", "Up to 8 eV, the mean ε₂ of the transitions between bands has a local peak of 42 at 1.9 eV. For light polarised along b, the ε₂ of the transitions between bands is already over 1 at 0.3 eV, the lowest energy that is looked at, so no onset is given. A clear window, in which it stays under 1 just above the plasmon, is looked for only where the plasmon lies under 5 eV.", "The absorption of a small sphere of it in water has no strong, clear peak between 0.5 and 5 eV, but rises to 84 μm² per μm³ by 5 eV. The sphere's plasmon needs ε₁ near −3.5 and a small ε₂.", "From 1.21 eV to 1.55 eV, ε₁ is negative for one polarisation and positive for another, and that is the widest of several such stretches. But to count as hyperbolic it has to be larger in size than ε₂ in both, and no such range is 0.05 eV wide. Within that stretch it comes nearest at 1.36 eV, where ε is 4.0 + 34i along a, −4.2 + 34i along b and −1.9 + 36i along c."]}, "run_times": {"this_property": ["r²SCAN single point with independent-particle optics (4 atoms, 3,744 k-points, 1,872-point k-mesh for the optics, 74 bands, k·p interpolation between the k-points, spin-polarised): 52 s on 16 vCPUs (AMD EPYC)."]}}